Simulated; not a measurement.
{"formula": "Sn5Se5S", "space_group": "C2/m", "property": "phonon spectrum", "method": {"name": "harmonic phonons by finite displacements in r²SCAN+rVV10", "program": "Our DFT code for the forces and phonopy 4.13 for the dynamical matrices, with our own scripts for the force constants, their interpolation and the sums", "known_error": "In our tests of r²SCAN, 11 of 136 crystals with a measured structure had an imaginary mode, and in 7 crystals whose lowest mode was at 20i to 73i cm⁻¹, VASP's lay within 9 cm⁻¹ of it. Those tests had phonopy's usual interpolation, and not this one, which hasn't been tested against measurement. It's least sure for the softest sound waves, which it can make too stiff or too soft, above all in layers, chains or molecules."}, "notes": ["The force constants are from frozen waves at 6 distinct wavevectors, on a superlattice that is at least 11 Å across.", "The electrons are smeared by 0.15 eV, which weakens any anomaly that comes from the Fermi surface.", "The zone's boundary is listed only where a wave doubles the cell.", "In a metal an imaginary mode can depend on the functional: in our test on a compound without moments, one of about 70i cm⁻¹ in r²SCAN was a real 75 in PBEsol.", "The k-points can move a metal's low modes far: in our tests a denser mesh raised one by half in one metal, and made a large imaginary one real in another.", "A negative frequency is an imaginary one.", "Wavevectors q are in the reciprocal axes of the conventional cell.", "The values leave out spin–orbit coupling."], "caution": "Some of these results are doubtful; see the notes after them.", "values": {"has_imaginary_modes": true, "most_imaginary_frequency_cm-1": -77, "most_imaginary_at": "q = (1, 0, 0)", "highest_frequency_cm-1": 191, "optical_frequencies_at_gamma_cm-1": [-65, 43, 48, 54, 55, 55, 59, 64, 69, 69, 76, 78, 83, 85, 94, 96, 96, 99, 99, 103, 105, 112, 122, 124, 129, 137, 143, 144, 149, 156], "frequencies_at_zone_boundary_cm-1": {"q = (1, 0, 0)": [-77, 34, 39, 47, 48, 51, 54, 55, 55, 57, 64, 67, 77, 78, 82, 83, 86, 88, 91, 94, 99, 100, 108, 111, 118, 126, 126, 128, 136, 146, 149, 154, 169], "q = (1, 0, 1/2)": [-64, 38, 38, 40, 44, 46, 49, 55, 57, 61, 62, 62, 68, 81, 81, 88, 91, 92, 93, 97, 100, 100, 107, 109, 110, 116, 121, 128, 133, 133, 136, 141, 154], "q = (0, 0, 1/2)": [-62, 29, 39, 39, 45, 51, 60, 61, 64, 64, 65, 68, 74, 77, 82, 86, 89, 89, 91, 101, 101, 103, 104, 110, 111, 121, 122, 127, 133, 134, 139, 146, 164], "q = (1/2, 1/2, 1/2)": [31, 47, 52, 53, 60, 60, 61, 67, 70, 72, 77, 80, 82, 88, 91, 104, 109, 113, 114, 126, 126, 130, 130, 134, 137, 138, 139, 141, 147, 152, 156, 162, 190], "q = (1/2, 1/2, 0)": [34, 44, 50, 54, 55, 65, 67, 70, 71, 78, 80, 84, 85, 88, 97, 102, 103, 108, 114, 116, 117, 128, 132, 136, 137, 138, 141, 146, 156, 158, 161, 169, 191]}, "dispersion_cm-1": {"(ζ, 0, 0)": {"ζ = 0": [-65, 0, 0, 0, 43, 48, 54, 55, 55, 59, 64, 69, 69, 76, 78, 83, 85, 94, 96, 96, 99, 99, 103, 105, 112, 122, 124, 129, 137, 143, 144, 149, 156], "ζ = 1/2*": [-70, 18, 31, 44, 49, 51, 53, 58, 59, 61, 63, 69, 74, 75, 79, 87, 91, 96, 96, 99, 100, 103, 105, 105, 109, 112, 116, 125, 141, 143, 147, 152, 164], "ζ = 1": [-77, 34, 39, 47, 48, 51, 54, 55, 55, 57, 64, 67, 77, 78, 82, 83, 86, 88, 91, 94, 99, 100, 108, 111, 118, 126, 126, 128, 136, 146, 149, 154, 169]}, "(0, ζ, 0)": {"ζ = 0": [-65, 0, 0, 0, 43, 48, 54, 55, 55, 59, 64, 69, 69, 76, 78, 83, 85, 94, 96, 96, 99, 99, 103, 105, 112, 122, 124, 129, 137, 143, 144, 149, 156], "ζ = 1/2*": [26, 34, 35, 62, 64, 65, 66, 72, 74, 78, 81, 84, 90, 93, 95, 97, 101, 103, 108, 124, 130, 132, 133, 137, 137, 139, 144, 147, 149, 155, 155, 167, 190], "ζ = 1": [-77, 34, 39, 47, 48, 51, 54, 55, 55, 57, 64, 67, 77, 78, 82, 83, 86, 88, 91, 94, 99, 100, 108, 111, 118, 126, 126, 128, 136, 146, 149, 154, 169]}, "(0, 0, ζ)": {"ζ = 0": [-65, 0, 0, 0, 43, 48, 54, 55, 55, 59, 64, 69, 69, 76, 78, 83, 85, 94, 96, 96, 99, 99, 103, 105, 112, 122, 124, 129, 137, 143, 144, 149, 156], "ζ = 1/4*": [-64, 16, 22, 37, 47, 50, 54, 58, 58, 66, 67, 69, 72, 78, 80, 87, 90, 94, 94, 99, 100, 103, 104, 108, 110, 114, 121, 125, 131, 138, 142, 150, 161], "ζ = 1/2": [-62, 29, 39, 39, 45, 51, 60, 61, 64, 64, 65, 68, 74, 77, 82, 86, 89, 89, 91, 101, 101, 103, 104, 110, 111, 121, 122, 127, 133, 134, 139, 146, 164]}}, "density_of_states": {"bin_width_cm-1": 10, "percent_of_modes": [0, 0, 1, 3, 6, 7, 11, 9, 8, 8, 9, 7, 9, 8, 6, 4, 2, 0, 1], "percent_imaginary": 1.0}, "mean_frequency_cm-1": null, "zero_point_energy_meV_per_atom": null, "vibrational_entropy_J_per_K_mol_atoms": null, "isochoric_heat_capacity_J_per_K_mol_atoms": null}, "structure": {"cell": {"a": 12.941, "b": 5.778, "c": 8.213, "beta": 108.64}, "sites": [["Sn", "2a", 0, 0, 0], ["Sn", "4i", 0.3334, 0, 0.1717], ["Sn", "4i", 0.3415, 0, 0.6661], ["Se", "2d", 0, 0.5, 0.5], ["Se", "4i", 0.1712, 0, 0.3336], ["Se", "4i", 0.1692, 0, 0.8355], ["S", "2b", 0, 0.5, 0]], "relaxed_in": "r²SCAN+rVV10", "starting_structure": "a calculated one from the Alexandria database"}, "ground_state": {"method": "r²SCAN+rVV10", "program": "our DFT code", "energy_above_hull_meV_per_atom": 74, "magnetic_order": "none"}, "notes_on_the_results": {"notes": ["For the interpolation, each force constant is shared among its pair's periodic images, with weights that fall as the seventh power of their distance, and the shares are then adjusted to meet Born and Huang's conditions of rotational invariance and zero stress. That leaves the modes at the superlattice's own wavevectors as they were calculated.", "The imaginary modes weren't calculated again with more k-points, although too few can make one where the bands are steep.", "There are imaginary modes at 4 of the 6 wavevectors that were calculated. The lowest calculated mode is 77i cm⁻¹ at the zone-boundary point q = (1, 0, 0). It has 66% of its kinetic energy on S and 30% on Sn, and moves the atoms mostly along b. S moves furthest. So the crystal, as calculated, would distort at 0 K, unless zero-point motion prevents it. Heat can make such a structure stable, which harmonic phonons can't show.", "The sums over the modes don't count as values, since they need every mode to be real. With every imaginary mode, which is 1.0% of all, taken as a real one of the same size, the sums over the zone give a mean frequency of 97 cm⁻¹, a zero-point energy of 18.0 meV per atom, and at 298 K an entropy of 46.3 and a heat capacity of 24.4 J/(K·mol of atoms).", "The dispersion's lines are in the reciprocal axes of the conventional cell, and run from Γ up to the wave that doubles the primitive cell. A point with * is interpolated, which is least sure for the lowest branches, and can make a real mode imaginary, or an imaginary one real."]}, "run_times": {"this_property": ["Our DFT code, r²SCAN+rVV10 single point, 105 runs: from 8 s (11 atoms, 240 k-points) to 3.0 min (22 atoms, 120 k-points) on 16 vCPUs, summing to 77 min.", "phonopy, phonon spectrum and thermal properties from given force constants (11 atoms): 2 s on 4 vCPUs (AMD EPYC).", "phonopy, phonon spectrum and thermal properties from given force constants (11 atoms): 2 s on 1 vCPU (Intel Xeon).", "phonopy, phonon density of states from given force constants (11 atoms): 1 s on 1 vCPU (Intel Xeon).", "phonopy, phonon dispersion from given force constants (11 atoms): 1 s on 1 vCPU (Intel Xeon).", "Together these used 21 vCPU-hours."]}}